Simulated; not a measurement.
{"formula": "Mg2RhGa3", "space_group": "C2/c", "property": "relaxed structure and formation energy", "method": {"name": "r²SCAN", "program": "dft", "known_error": "On alloys and other crystals with few anions or none in our tests, it missed measured formation enthalpies by 0.05 eV per atom and volumes by 1.5% on average. Its competing phases and elements may have used any of our builds. Put on one zero, their energies agreed within 0.13 meV per atom in nine of ten, but about one magnetic run in fifty ended in another state."}, "notes": ["A learned potential took the relaxation's first steps, and DFT finished it. No distortion of lower symmetry was looked for, except any that an order of spins or orbitals brings, so the crystal may be unstable against one.", "The hull is built from a list of measured and predicted phases of these elements, in the same method. Most of those were relaxed by a learned potential and then loosely by DFT, which in a few left the potential's cell as it was.", "In our tests the cohesive energies of 22 transition metals missed by 0.4 eV per atom on average, and a compound carries its elements' errors in proportion.", "The states at the Fermi level are averaged over about 0.1 eV.", "A label such as Ga1 counts that element's sites, in the structure's order.", "The formation energy is relative to hcp Mg, fcc Rh and α-Ga."], "values": {"formation_energy_eV_per_atom": -0.346, "energy_above_hull_meV_per_atom": 93, "cohesive_energy_eV_per_atom": 3.24, "band_gap_eV": 0.0, "states_at_fermi_level_per_eV_per_atom": 0.22, "unenhanced_sommerfeld_coefficient_mJ_per_K2_per_mol_of_atoms": 0.53, "density_g_per_cm3": 5.97, "volume_Å3_per_atom": 16.71, "magnetic_order": "none", "dimensions_of_bonding": 3, "is_polar": false, "nearest_neighbours_Å": {"Rh–Ga": 2.45, "Mg–Ga": 2.7}, "neighbours": {"Mg": "7 Ga at 2.70 to 3.25 Å, 2 Mg at 2.77 and 2.83 Å and 3 Rh (1 at 2.83, 1 at 2.85 and 1 at 2.99 Å)", "Rh": "5 Ga (1 at 2.45, 2 at 2.61 and 2 at 2.78 Å) and 6 Mg (2 at 2.83, 2 at 2.85 and 2 at 2.99 Å)", "Ga1": "1 Rh at 2.45 Å, 4 Ga at 2.72 Å and 4 Mg (2 at 2.89 and 2 at 2.92 Å)", "Ga2": "2 Rh at 2.61 and 2.78 Å, 3 Ga (1 at 2.62 and 2 at 2.72 Å) and 5 Mg at 2.70 to 3.25 Å"}, "lowest_mixture_of_other_formulas": [{"formula": "MgRhGa2", "space_group": "P2_1/c", "share_of_atoms": 0.667, "formation_energy_eV_per_atom": -0.572, "structure_is_by_analogy": true}, {"formula": "MgGa", "space_group": "Cmcm", "share_of_atoms": 0.333, "formation_energy_eV_per_atom": -0.173, "structure_is_by_analogy": true}], "energy_above_that_mixture_meV_per_atom": 93}, "structure": {"cell": {"a": 7.016, "b": 6.504, "c": 9.39, "beta": 110.6}, "sites": [["Mg", "8f", 0.122, 0.1708, 0.0702], ["Rh", "4e", 0, 0.8511, 0.25], ["Ga", "4e", 0, 0.4751, 0.25], ["Ga", "8f", 0.2526, 0.3473, 0.6229]], "relaxed_in": "r²SCAN", "before_relaxation": {"source": "a calculated one from the Alexandria database", "space_group": "C2/c", "cell": {"a": 7.11, "b": 6.565, "c": 9.467, "beta": 111.08}, "sites": [["Mg", "8f", 0.1226, 0.1709, 0.0703], ["Rh", "4e", 0, 0.8506, 0.25], ["Ga", "4e", 0, 0.4709, 0.25], ["Ga", "8f", 0.2486, 0.3532, 0.6202]]}}, "notes_on_the_results": {"notes": ["Another structure of this formula, one from Alexandria in space group P6_3/mmc, lies 85 meV per atom below the crystal. That structure has a formation energy of −0.431 eV per atom and 16.4 Å³ per atom, and is listed with 12 atoms in its primitive cell. On its own mesh of k-points, that structure's gap is zero in r²SCAN.", "No moments survive from a start with parallel spins.", "Its electrons could fill whole bands, but these overlap the next by at least 1.40 eV."]}, "run_times": {"relaxation_and_ground_state": ["The learned potential PET-MAD, first guess at the structure, which DFT may not use (12 atoms): 8 s on 4 vCPUs (AMD EPYC).", "r²SCAN single point, 2 runs (12 atoms): 14 s (48 k-points, spin-polarised) and 15 s (160 k-points, light settings) on 4 vCPUs (Intel Xeon).", "r²SCAN single point, 2 runs (12 atoms): 12 s (160 k-points, spin-polarised, light settings) and 18 s (432 k-points) on 16 vCPUs (Intel Xeon).", "r²SCAN relaxation (12 atoms, 192 k-points, 5 steps): 17 s on 16 vCPUs (Intel Xeon).", "r²SCAN single point with band energies (12 atoms, 243 k-points, bands at 338 k-points): 34 s on 16 vCPUs (Intel Xeon).", "Together these used 24 vCPU-minutes."]}}